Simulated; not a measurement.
{"formula": "FeRu2Rh9", "space_group": "P4/mmm", "property": "orbital make-up of the electronic states", "method": {"name": "r²SCAN, with Löwdin's projections of the states", "program": "our DFT code", "known_error": "In our tests on 61 crystals, our DFT code and VASP agreed within 0.05 eV on a centre and 1 point on a share nine times in ten, but another choice of orbitals often changes a share by 10 to 60% of itself, and typically moves a centre by 0.1 eV, or by 0.3 for an early metal's d and 0.7 for a metal's p."}, "notes": ["Our DFT code projects the states on free atoms' orbitals, made orthogonal by Löwdin's method, and our own script averages over energy, so counts and shares are approximate.", "A shell's centre is the mean energy of the middle 80% of its filled states, over all its element's atoms, and its marks are the means around their 10% and 90% points. Its count includes its share of the bonds, so a formally empty shell has one too.", "Energies are from the Fermi level, and states are counted down to −12 eV. A shell may have gaps between its marks, so its centre is a mean and needn't be a level. Weight in a distant band can pull a mark far out, and the centre too.", "Densities of states are of both spins, and are converged to about 5%, except beside narrow peaks and in dips. Those at the Fermi level are averaged over about 0.1 eV, so beside a steep edge they take in its tail.", "The rest of the states lies in shells that aren't named, such as most elements' outer s, or in no orbital, as between the atoms. Most metals' empty p shells aren't projected on, so their neighbours' counts and shares take in part of that weight.", "The remaining notes are on the crystal's structure and ground state.", "r²SCAN puts the magnetic metals Cr, Fe and Co too low in energy beside many of their compounds, so one that has been made can seem unstable, most of all where that element is among its competing phases.", "r²SCAN can give a metal moments that are too large, or that the real one lacks, and can choose the wrong order."], "values": {"filled_shells": {"Fe 3d": {"electrons_per_atom": 6.4, "centre_eV": -3.69, "lower_mark_eV": -5.5, "upper_mark_eV": -1.0}, "Ru 4d": {"electrons_per_atom": 7.1, "centre_eV": -3.06, "lower_mark_eV": -5.6, "upper_mark_eV": -0.5}, "Rh 4d": {"electrons_per_atom": 8.2, "centre_eV": -3.18, "lower_mark_eV": -5.6, "upper_mark_eV": -0.8}}, "states_at_the_fermi_level_per_eV_per_atom": 0.98, "mean_states_per_eV_per_atom_in_ranges_from_the_fermi_level": {"−1.5 to 0 eV": 1.19, "−0.3 to 0 eV": 0.99, "0 to 0.3 eV": 1.07, "0 to 1.5 eV": 1.18}, "shares_at_the_fermi_level_percent": {"Rh 4d": 64, "Ru 4d": 25, "Fe 3d": 5, "the rest": 6}, "states_at_the_fermi_level_per_eV_per_atom_of_its_element": {"Fe 3d": 0.62, "Ru 4d": 1.45, "Rh 4d": 0.83}}, "structure": {"cell": {"a": 3.784, "c": 11.403}, "sites": [["Fe", "1a", 0, 0, 0], ["Ru", "2g", 0, 0, 0.3303], ["Rh", "1c", 0.5, 0.5, 0], ["Rh", "2e", 0, 0.5, 0.5], ["Rh", "2h", 0.5, 0.5, 0.3346], ["Rh", "4i", 0, 0.5, 0.1675]], "relaxed_in": "r²SCAN", "starting_structure": "a calculated one from the Alexandria database"}, "ground_state": {"method": "r²SCAN", "program": "our DFT code", "energy_above_hull_meV_per_atom": 33, "magnetic_order": "antiferromagnetic"}, "notes_on_the_results": {"notes": ["Within 1.5 eV of the Fermi level the density of states, per eV and atom and averaged over about 0.1 eV, is highest (1.49) at −1.40 eV. Within 1.5 eV of the Fermi level it is lowest (0.54) at the upper end of that range."]}, "run_times": {"this_property": ["Our DFT code, r²SCAN single point with density of states (24 atoms, 135 k-points, 918-point k-mesh for the density of states, spin-polarised): 1.9 min on 16 vCPUs (AMD EPYC)."]}}